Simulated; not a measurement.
{"formula": "RbAuBr3", "space_group": "C2/m", "property": "refractive index and optical absorption", "method": {"name": "r²SCAN+rVV10 by independent particles, moved to HSE06's gap, without excitons, local fields, phonons or spin–orbit coupling", "program": "dft", "known_error": "In our tests on 54 crystals with direct gaps over 1.2 eV, it missed the refractive index measured below the gap by 3% on average, while Abbe numbers were about a quarter too high, and absorption near the edge was often only half the measured."}, "notes": ["If p, d or f levels of Au form a band edge, spin–orbit coupling mixes them, which can shrink the spread between polarisations.", "Coordinates of k are in the reciprocal axes of the conventional cell."], "caution": "The crystal's structure or ground state is in some doubt; see the notes after the results.", "structure": {"cell": {"a": 12.755, "b": 7.342, "c": 8.022, "beta": 120.34}, "sites": [["Rb", "4i", 0.2346, 0, 0.7326], ["Au", "2a", 0, 0, 0], ["Au", "2d", 0, 0.5, 0.5], ["Br", "4i", 0.221, 0, 0.1534], ["Br", "8j", 0.0308, 0.2618, 0.3083]], "relaxed_in": "r²SCAN+rVV10", "starting_structure": "a calculated one from the Materials Project"}, "values": {"refractive_index_at_long_wavelengths": 2.94, "electronic_permittivity": 9.11, "refractive_index_at_589_nm": 1.81, "refractive_index_at_589_nm_by_polarisation": {"along b": 1.3, "at 6° from c": 1.87, "nearly perpendicular to the bc plane": 2.25}, "birefringence_at_long_wavelengths": 1.574, "birefringence_at_589_nm": 0.947, "abbe_number": null, "onset_of_direct_absorption_at_1_per_μm_eV": 0.86, "onset_above_band_gap_eV": 0.09, "onset_of_direct_absorption_at_10_per_μm_eV": 1.11, "direct_absorption_at_589_nm_per_μm": 33, "efficiency_of_an_ideal_solar_cell_0.5_μm_thick_by_direct_absorption_percent": 23.3}, "ground_state": {"method": "r²SCAN+rVV10", "program": "dft", "energy_above_hull_meV_per_atom": 0, "magnetic_order": "none"}, "notes_on_the_results": {"notes": ["Every transition is moved up by 0.35 eV, which makes the least direct gap 0.86 eV, as in HSE06. The band gap in HSE06 is 0.77 eV, and without phonons nothing is absorbed between the two.", "The transition across r²SCAN+rVV10's least direct gap, at a point near k = (0, 0.47, 0), is allowed: its Kane energy 2|p|²/m is 2.96 eV, as a mean over polarisations.", "Some polarisation reaches 1 per μm at 0.86 eV, and at 1.66 eV all of them do, a spread of 0.80 eV. The first polarisation lies along c and the last perpendicular to the bc plane, 90° apart.", "Up to 8 eV, the mean ε₂, smoothed by 0.1 eV, has peaks of 12 at 1.8 eV and 2.9 at 5.2 eV.", "Light of 589 nm lies above the direct gap, so the index there is the real part of a complex one, which we haven't tested and which can change fast with the wavelength. The mean index doesn't rise from 656 nm to 486, where it is 2.09 and 1.46, so it has no Abbe number.", "The mean indices, the absorption, its onsets and the efficiency are from n and k averaged over the three principal polarisations, whose permittivities are the eigenvalues of the complex tensor. The electronic permittivity is the mean of those eigenvalues in the static limit, and so needn't be the mean index squared. At 589 nm the three polarisations have indices of 1.30, 1.92 and 2.21, and coefficients 4πk/λ of 54, 42 and 2.9 per μm. The principal polarisations aren't all linear here, so their indices differ from those of linear ones, which give the birefringence. The onsets that are given for single polarisations are for linear ones, which needn't be these. Where the polarisations differ much, a real film or powder can be far from their mean, depending on its grains' size and orientation. Strong transitions at lower photon energies push at least one polarisation's ε₁ near or below zero there. Local fields and those transitions' lifetimes would move and weaken that resonance, so the values at this wavelength are only rough.", "Sunlight (AM1.5G) offers 56.5 mA/cm² above the band gap of 0.77 eV, of which a film 500 nm thick on a mirror, with no reflection at its front, absorbs 52.1 by direct transitions. With only the radiative loss of a perfect absorber with that gap, a film's efficiency would be 23.3%.", "The onsets share the error of HSE06's gap. In our one test on a compound with trivalent Cu, Ag or Au, the mixed-valent AgO, HSE06's gap was a few tenths of an eV narrower than the measured one. But that measurement is probably of its wider, direct gap, so the test may show no error. HSE06 often overstates other metals' gaps between d levels.", "The remaining notes are on the crystal's structure and ground state.", "In r²SCAN+rVV10, a gap as narrow as this crystal's is often half the real one, or less."]}, "run_times": {"this_property": ["HSE06 single point with band energies (10 atoms, 48 k-points, bands at 7 k-points): 40 s on 16 vCPUs (AMD EPYC).", "r²SCAN+rVV10 single point with independent-particle optics, 2 runs (10 atoms, 120 k-points): 9 s (1 k-point for the optics, 17 empty bands) and 3.0 min (57 empty bands, k·p interpolation between the k-points) on 16 vCPUs (AMD EPYC).", "Together these used 61 vCPU-minutes."]}}